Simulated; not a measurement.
{"formula": "FeVSbO6", "space_group": "P4_2nm", "property": "magnetic ground state among collinear orders", "method": {"name": "r²SCAN+U (U = 2.5 eV on Fe and 1 eV on V)", "program": "dft", "known_error": "On oxides and halides with a U in our tests, it told rightly whether a magnet has a net moment or is an antiferromagnet in 158 of 184, missed measured ordered moments by 0.3 μB on average, and gave an order to 10 of 11 that really have none. Its competing phases and elements may have used one too. Put on one zero, their energies agreed within 0.13 meV per atom in nine of ten, but about one magnetic run in fifty ended in another state."}, "notes": ["The moments are spins alone, and a site's is that within a sphere whose radius is about 0.4 of its atom's shortest bond.", "A label such as O1 counts that element's sites, in the structure's order.", "The values with spin–orbit coupling rest on a further run, with no atom moved and the spins started along c. All the others leave it out.", "In our tests on oxides, the gap in r²SCAN with a U missed measured ones by 0.5 eV on average, and was about as often too wide as too narrow."], "caution": "Some of these results are doubtful; see the notes after them.", "structure": {"cell": {"a": 4.574, "c": 9.153}, "sites": [["Fe", "2a", 0, 0, 0], ["V", "2a", 0, 0, 0.3317], ["Sb", "2a", 0, 0, 0.6643], ["O", "4c", 0.1916, 0.1916, 0.4941], ["O", "4c", 0.1951, 0.1951, 0.1679], ["O", "4c", 0.2044, 0.2044, 0.8276]], "relaxed_in": "r²SCAN+U (U = 2.5 eV on Fe and 1 eV on V)", "starting_structure": "a calculated one from the Materials Project"}, "values": {"magnetic_order": "antiferromagnetic", "kind_of_order_is_decided_in_this_method": true, "net_moment_μB_per_formula_unit": 0.0, "site_moments_μB": {"Fe": [4.01, -4.01], "V": [0.82, -0.82], "O1": [0.09, -0.09], "O2": [0.1, -0.1], "O3": [0.04, -0.04]}, "with_spin_orbit": {"sizes_of_spin_moments_μB": {"Fe": 4.0, "V": 0.82}}, "without_it_on_the_same_k_points": {"sizes_of_spin_moments_μB": {"Fe": 4.01, "V": 0.82}}, "list_of_orders": [{"order": "the ground state's order (spins opposed in all of the Fe–V pairs at 3.05 Å, half at 3.58 Å, all of the Fe–Fe pairs at 4.57 Å and none of the Fe–V pairs at 6.12 Å)", "energy_meV_per_magnetic_atom": -26}, {"order": "spins opposed in all of the Fe–V pairs at 3.05 Å, half at 3.58 Å, half of the Fe–Fe pairs at 4.57 Å and all of the Fe–V pairs at 6.12 Å", "energy_meV_per_magnetic_atom": -20}, {"order": "Fe opposed to V (spins opposed in all of the Fe–V pairs at 3.05 Å, all at 3.58 Å, none of the Fe–Fe pairs at 4.57 Å and all of the Fe–V pairs at 6.12 Å)", "energy_meV_per_magnetic_atom": -18.1}, {"order": "parallel spins", "energy_meV_per_magnetic_atom": 0}]}, "ground_state": {"method": "r²SCAN+U", "program": "dft", "energy_above_hull_meV_per_atom": 0}, "notes_on_the_results": {"notes": ["By their coarse meshes of k-points, the list's energies can be several meV off.", "Spins are opposed in all of the Fe–V pairs at 3.04 Å and in half at 3.58 Å.", "This is the lowest state found from 15 collinear starts. The list's distances and energies, per Fe or V atom, are from rougher runs with fewer k-points, on the structure relaxed from parallel spins. With the two compared states relaxed and with the full k-points, this state lies 27 meV per Fe or V atom below parallel spins. The list leaves out further states, from −17.5 up.", "The electrons with a U may settle in several states, and this is the lowest that a search found in this cell."]}}